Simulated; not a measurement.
{"series": "Ions by the loss of X from Co(CO)4X, in the gas", "what_changes": "the ligand X", "about": "These values are gathered from the members' own records, and the series may have further members that aren't given here. A pair of members is compared in the methods that have both. The methods disagree on it if two put it in opposite orders, each by more than any stated margin, and it's otherwise too close to tell if one is within that margin. Signs are counted likewise. A percentage is null where the mean size is within the margin. Agreement between methods doesn't show that they're right.", "quantities": [{"quantity": "the threshold at 0 K of dissociative attachment, with the electron on what is lost, in eV", "methods_and_checks": ["A threshold is the least energy that an electron has to bring for the parts at rest, with no barrier or resonance calculated, and a negative one means that the step gives out energy. Single points in PySCF, in a triple-zeta basis with diffuse functions (quadruple zeta for CCSD(T)), on ωB97X-D3(BJ) structures, with a shared spin–orbit shift and, unless the value is vertical, zero-point energy. A member may never have been made. Each ion has the lowest form that any start reached. Other isomers weren't searched for, and may lie lower. Thresholds of attachment aren't checked against measurements."], "members": [{"member": "e⁻ + CoH(CO)4 → Co(CO)4 + H⁻ (X = H)", "note": "The double hybrid lies 1.46 eV outside the other functionals' range for this value. Either side may be wrong, as where one determinant describes a species badly. In the reference determinant of B2GP-PLYP-D3(BJ), Co(CO)4 is a mixture of spins (⟨S²⟩ is 1.35, against 0.75 for a pure doublet), which makes B2GP-PLYP-D3(BJ) less sure.", "ωB97M-V": 1.74, "PBE0-D3(BJ)": 1.85, "r²SCAN-D4": 2.0, "B2GP-PLYP-D3(BJ)": 3.46}, {"member": "e⁻ + CoMe(CO)4 → Co(CO)4 + CH3⁻ (X = Me)", "note": "The double hybrid lies 1.15 eV outside the other functionals' range for this value. Either side may be wrong, as where one determinant describes a species badly. In the reference determinant of B2GP-PLYP-D3(BJ), Co(CO)4 is a mixture of spins (⟨S²⟩ is 1.35, against 0.75 for a pure doublet), which makes B2GP-PLYP-D3(BJ) less sure.", "ωB97M-V": 1.55, "PBE0-D3(BJ)": 1.63, "r²SCAN-D4": 1.79, "B2GP-PLYP-D3(BJ)": 2.94}, {"member": "e⁻ + CoEt(CO)4 → Co(CO)4 + C2H5⁻ (X = Et)", "note": "The double hybrid lies 1.23 eV outside the other functionals' range for this value. Either side may be wrong, as where one determinant describes a species badly. In the reference determinant of B2GP-PLYP-D3(BJ), Co(CO)4 is a mixture of spins (⟨S²⟩ is 1.35, against 0.75 for a pure doublet), which makes B2GP-PLYP-D3(BJ) less sure.", "ωB97M-V": 1.71, "PBE0-D3(BJ)": 1.79, "r²SCAN-D4": 1.99, "B2GP-PLYP-D3(BJ)": 3.22}, {"member": "e⁻ + Co(CF3)(CO)4 → Co(CO)4 + CF3⁻ (X = CF3, trifluoromethyl)", "note": "The double hybrid lies 0.77 eV outside the other functionals' range for this value. Either side may be wrong, as where one determinant describes a species badly. In the reference determinant of B2GP-PLYP-D3(BJ), Co(CO)4 is a mixture of spins (⟨S²⟩ is 1.35, against 0.75 for a pure doublet), which makes B2GP-PLYP-D3(BJ) less sure.", "ωB97M-V": 0.36, "PBE0-D3(BJ)": 0.4, "r²SCAN-D4": 0.59, "B2GP-PLYP-D3(BJ)": 1.36}, {"member": "e⁻ + Co(SiH3)(CO)4 → Co(CO)4 + SiH3⁻ (X = SiH3, silyl)", "note": "The double hybrid lies 1.96 eV outside the other functionals' range for this value. Either side may be wrong, as where one determinant describes a species badly. In the reference determinant of B2GP-PLYP-D3(BJ), Co(CO)4 is a mixture of spins (⟨S²⟩ is 1.35, against 0.75 for a pure doublet), which makes B2GP-PLYP-D3(BJ) less sure.", "ωB97M-V": 0.86, "PBE0-D3(BJ)": 0.98, "r²SCAN-D4": 1.23, "B2GP-PLYP-D3(BJ)": 3.18}, {"member": "e⁻ + Co(SiCl3)(CO)4 → Co(CO)4 + SiCl3⁻ (X = SiCl3, trichlorosilyl)", "note": "The double hybrid lies 1.63 eV outside the other functionals' range for this value. Either side may be wrong, as where one determinant describes a species badly. In the reference determinant of B2GP-PLYP-D3(BJ), Co(CO)4 is a mixture of spins (⟨S²⟩ is 1.35, against 0.75 for a pure doublet), which makes B2GP-PLYP-D3(BJ) less sure.", "ωB97M-V": -0.47, "PBE0-D3(BJ)": -0.35, "r²SCAN-D4": -0.1, "B2GP-PLYP-D3(BJ)": 1.53}], "agreement": {"margin": 0.05, "all methods": {"on_each_member's_sign": {"agree": 5, "disagree": 1}, "on_each_pair's_order": {"agree": 11, "disagree": 2, "too_close_to_tell": 2}}, "PBE0-D3(BJ) against ωB97M-V": {"on_each_member's_sign": {"agree": 6, "disagree": 0}, "on_each_pair's_order": {"agree": 14, "disagree": 0, "too_close_to_tell": 1}, "mean_difference": 0.0917, "mean_absolute_difference_as_percent_of_the_mean_size": 8.2, "mean_absolute_difference_in_changes_between_members_as_percent_of_their_mean_size": 3.5}, "r²SCAN-D4 against ωB97M-V": {"on_each_member's_sign": {"agree": 6, "disagree": 0}, "on_each_pair's_order": {"agree": 14, "disagree": 0, "too_close_to_tell": 1}, "mean_difference": 0.292, "mean_absolute_difference_as_percent_of_the_mean_size": 26.2, "mean_absolute_difference_in_changes_between_members_as_percent_of_their_mean_size": 7.0}, "B2GP-PLYP-D3(BJ) against ωB97M-V": {"on_each_member's_sign": {"agree": 5, "disagree": 1}, "on_each_pair's_order": {"agree": 11, "disagree": 2, "too_close_to_tell": 2}, "mean_difference": 1.66, "mean_absolute_difference_as_percent_of_the_mean_size": 148.6, "mean_absolute_difference_in_changes_between_members_as_percent_of_their_mean_size": 54.7}}}, {"quantity": "the threshold at 0 K of dissociative ionisation, in eV", "methods_and_checks": ["A threshold is the least energy that an electron has to bring for the parts at rest, with no barrier or resonance calculated, and a negative one means that the step gives out energy. Single points in PySCF, in a triple-zeta basis with diffuse functions (quadruple zeta for CCSD(T)), on ωB97X-D3(BJ) structures, with a shared spin–orbit shift and, unless the value is vertical, zero-point energy. A member may never have been made. Each ion has the lowest form that any start reached. Other isomers weren't searched for, and may lie lower. The check that follows covers only the members that are marked as within it. On 16 measured thresholds of dissociative ionisation (of halomethanes, three hydrides and three carbonyls), ωB97M-V is off by a mean of 0.25 eV (2.1%), which passes the limit of 3% that was set beforehand, as do its trends."], "members": [{"member": "e⁻ + CoH(CO)4 → Co(CO)4⁺ + H + 2 e⁻ (X = H)", "note": "The methods disagree on the spin of Co(CO)4⁺: the singlet is lower in B2GP-PLYP-D3(BJ), by up to 0.09 eV. The relaxed Co(CO)4⁺ is taken as the triplet in every method. ωB97M-V lies 0.34 eV outside the other functionals' range for this value, so the main value is unsure. In smaller compounds of transition metals where it did so, CCSD(T) usually lay towards the others. Its own record has more doubts.", "ωB97M-V": 9.51, "PBE0-D3(BJ)": 9.85, "r²SCAN-D4": 10.79, "B2GP-PLYP-D3(BJ)": 11.6}, {"member": "e⁻ + CoMe(CO)4 → Co(CO)4⁺ + CH3 + 2 e⁻ (X = Me)", "note": "The methods disagree on the spin of Co(CO)4⁺: the singlet is lower in B2GP-PLYP-D3(BJ), by up to 0.09 eV. The relaxed Co(CO)4⁺ is taken as the triplet in every method. ωB97M-V lies 0.35 eV outside the other functionals' range for this value, so the main value is unsure. In smaller compounds of transition metals where it did so, CCSD(T) usually lay towards the others. Its own record has more doubts.", "ωB97M-V": 8.62, "PBE0-D3(BJ)": 8.97, "r²SCAN-D4": 9.77, "B2GP-PLYP-D3(BJ)": 10.52}, {"member": "e⁻ + CoEt(CO)4 → Co(CO)4⁺ + C2H5 + 2 e⁻ (X = Et)", "note": "The methods disagree on the spin of Co(CO)4⁺: the singlet is lower in B2GP-PLYP-D3(BJ), by up to 0.09 eV. The relaxed Co(CO)4⁺ is taken as the triplet in every method. ωB97M-V lies 0.35 eV outside the other functionals' range for this value, so the main value is unsure. In smaller compounds of transition metals where it did so, CCSD(T) usually lay towards the others. Its own record has more doubts.", "ωB97M-V": 8.48, "PBE0-D3(BJ)": 8.82, "r²SCAN-D4": 9.66, "B2GP-PLYP-D3(BJ)": 10.51}, {"member": "e⁻ + Co(CF3)(CO)4 → Co(CO)4⁺ + CF3 + 2 e⁻ (X = CF3, trifluoromethyl)", "note": "The methods disagree on the spin of Co(CO)4⁺: the singlet is lower in B2GP-PLYP-D3(BJ), by up to 0.09 eV. The relaxed Co(CO)4⁺ is taken as the triplet in every method.", "ωB97M-V": 9.21, "PBE0-D3(BJ)": 9.31, "r²SCAN-D4": 10.2, "B2GP-PLYP-D3(BJ)": 10.64}, {"member": "e⁻ + Co(SiH3)(CO)4 → Co(CO)4⁺ + SiH3 + 2 e⁻ (X = SiH3, silyl)", "note": "The methods disagree on the spin of Co(CO)4⁺: the singlet is lower in B2GP-PLYP-D3(BJ), by up to 0.09 eV. The relaxed Co(CO)4⁺ is taken as the triplet in every method. ωB97M-V lies 0.39 eV outside the other functionals' range for this value, so the main value is unsure. In smaller compounds of transition metals where it did so, CCSD(T) usually lay towards the others. Its own record has more doubts.", "ωB97M-V": 9.32, "PBE0-D3(BJ)": 9.71, "r²SCAN-D4": 10.6, "B2GP-PLYP-D3(BJ)": 12.05}, {"member": "e⁻ + Co(SiCl3)(CO)4 → Co(CO)4⁺ + SiCl3 + 2 e⁻ (X = SiCl3, trichlorosilyl)", "note": "The methods disagree on the spin of Co(CO)4⁺: the singlet is lower in B2GP-PLYP-D3(BJ), by up to 0.09 eV. The relaxed Co(CO)4⁺ is taken as the triplet in every method. The double hybrid lies 1.31 eV outside the other functionals' range for this value. Either side may be wrong, as where one determinant describes a species badly.", "ωB97M-V": 9.57, "PBE0-D3(BJ)": 9.86, "r²SCAN-D4": 10.69, "B2GP-PLYP-D3(BJ)": 12.01}], "agreement": {"margin": 0.05, "all methods": {"on_each_member's_sign": {"agree": 6, "disagree": 0}, "on_each_pair's_order": {"agree": 11, "disagree": 2, "too_close_to_tell": 2}}, "PBE0-D3(BJ) against ωB97M-V": {"on_each_member's_sign": {"agree": 6, "disagree": 0}, "on_each_pair's_order": {"agree": 14, "disagree": 0, "too_close_to_tell": 1}, "mean_difference": 0.302, "mean_absolute_difference_as_percent_of_the_mean_size": 3.3, "mean_absolute_difference_in_changes_between_members_as_percent_of_their_mean_size": 19.8}, "r²SCAN-D4 against ωB97M-V": {"on_each_member's_sign": {"agree": 6, "disagree": 0}, "on_each_pair's_order": {"agree": 14, "disagree": 1}, "mean_difference": 1.17, "mean_absolute_difference_as_percent_of_the_mean_size": 12.8, "mean_absolute_difference_in_changes_between_members_as_percent_of_their_mean_size": 23.8}, "B2GP-PLYP-D3(BJ) against ωB97M-V": {"on_each_member's_sign": {"agree": 6, "disagree": 0}, "on_each_pair's_order": {"agree": 12, "disagree": 1, "too_close_to_tell": 2}, "mean_difference": 2.1, "mean_absolute_difference_as_percent_of_the_mean_size": 23.1, "mean_absolute_difference_in_changes_between_members_as_percent_of_their_mean_size": 99.4}}}, {"quantity": "the threshold at 0 K of dissociative attachment, with the electron on what remains, in eV", "methods_and_checks": ["A threshold is the least energy that an electron has to bring for the parts at rest, with no barrier or resonance calculated, and a negative one means that the step gives out energy. Single points in PySCF, in a triple-zeta basis with diffuse functions (quadruple zeta for CCSD(T)), on ωB97X-D3(BJ) structures, with a shared spin–orbit shift and, unless the value is vertical, zero-point energy. A member may never have been made. Each ion has the lowest form that any start reached. Other isomers weren't searched for, and may lie lower. Thresholds of attachment aren't checked against measurements."], "members": [{"member": "e⁻ + CoH(CO)4 → Co(CO)4⁻ + H (X = H)", "note": "ωB97M-V lies 0.33 eV outside the other functionals' range for this value, so the main value is unsure. In smaller compounds of transition metals where it did so, CCSD(T) usually lay towards the others. The double hybrid lies 1.99 eV outside the other functionals' range for this value. Either side may be wrong, as where one determinant describes a species badly.", "ωB97M-V": 0.23, "PBE0-D3(BJ)": -0.1, "r²SCAN-D4": -0.37, "B2GP-PLYP-D3(BJ)": -2.35}, {"member": "e⁻ + CoMe(CO)4 → Co(CO)4⁻ + CH3 (X = Me)", "note": "ωB97M-V lies 0.31 eV outside the other functionals' range for this value, so the main value is unsure. In smaller compounds of transition metals where it did so, CCSD(T) usually lay towards the others. The double hybrid lies 2.05 eV outside the other functionals' range for this value. Either side may be wrong, as where one determinant describes a species badly.", "ωB97M-V": -0.67, "PBE0-D3(BJ)": -0.98, "r²SCAN-D4": -1.39, "B2GP-PLYP-D3(BJ)": -3.43}, {"member": "e⁻ + CoEt(CO)4 → Co(CO)4⁻ + C2H5 (X = Et)", "note": "ωB97M-V lies 0.32 eV outside the other functionals' range for this value, so the main value is unsure. In smaller compounds of transition metals where it did so, CCSD(T) usually lay towards the others. The double hybrid lies 1.95 eV outside the other functionals' range for this value. Either side may be wrong, as where one determinant describes a species badly.", "ωB97M-V": -0.81, "PBE0-D3(BJ)": -1.13, "r²SCAN-D4": -1.5, "B2GP-PLYP-D3(BJ)": -3.44}, {"member": "e⁻ + Co(CF3)(CO)4 → Co(CO)4⁻ + CF3 (X = CF3, trifluoromethyl)", "note": "ωB97M-V lies 0.56 eV outside the other functionals' range for this value, so the main value is unsure. In smaller compounds of transition metals where it did so, CCSD(T) usually lay towards the others. The double hybrid lies 2.36 eV outside the other functionals' range for this value. Either side may be wrong, as where one determinant describes a species badly.", "ωB97M-V": -0.08, "PBE0-D3(BJ)": -0.64, "r²SCAN-D4": -0.95, "B2GP-PLYP-D3(BJ)": -3.31}, {"member": "e⁻ + Co(SiH3)(CO)4 → Co(CO)4⁻ + SiH3 (X = SiH3, silyl)", "note": "The double hybrid lies 1.35 eV outside the other functionals' range for this value. Either side may be wrong, as where one determinant describes a species badly.", "ωB97M-V": 0.03, "PBE0-D3(BJ)": -0.24, "r²SCAN-D4": -0.55, "B2GP-PLYP-D3(BJ)": -1.9}, {"member": "e⁻ + Co(SiCl3)(CO)4 → Co(CO)4⁻ + SiCl3 (X = SiCl3, trichlorosilyl)", "note": "ωB97M-V lies 0.37 eV outside the other functionals' range for this value, so the main value is unsure. In smaller compounds of transition metals where it did so, CCSD(T) usually lay towards the others. The double hybrid lies 1.49 eV outside the other functionals' range for this value. Either side may be wrong, as where one determinant describes a species badly.", "ωB97M-V": 0.28, "PBE0-D3(BJ)": -0.09, "r²SCAN-D4": -0.46, "B2GP-PLYP-D3(BJ)": -1.95}], "agreement": {"margin": 0.05, "all methods": {"on_each_member's_sign": {"agree": 3, "disagree": 2, "too_close_to_tell": 1}, "on_each_pair's_order": {"agree": 11, "disagree": 2, "too_close_to_tell": 2}}, "PBE0-D3(BJ) against ωB97M-V": {"on_each_member's_sign": {"agree": 3, "disagree": 2, "too_close_to_tell": 1}, "on_each_pair's_order": {"agree": 14, "disagree": 0, "too_close_to_tell": 1}, "mean_difference": -0.36, "mean_absolute_difference_as_percent_of_the_mean_size": 102.9, "mean_absolute_difference_in_changes_between_members_as_percent_of_their_mean_size": 19.9}, "r²SCAN-D4 against ωB97M-V": {"on_each_member's_sign": {"agree": 3, "disagree": 2, "too_close_to_tell": 1}, "on_each_pair's_order": {"agree": 14, "disagree": 0, "too_close_to_tell": 1}, "mean_difference": -0.7, "mean_absolute_difference_as_percent_of_the_mean_size": 200.0, "mean_absolute_difference_in_changes_between_members_as_percent_of_their_mean_size": 23.0}, "B2GP-PLYP-D3(BJ) against ωB97M-V": {"on_each_member's_sign": {"agree": 3, "disagree": 2, "too_close_to_tell": 1}, "on_each_pair's_order": {"agree": 11, "disagree": 1, "too_close_to_tell": 3}, "mean_difference": -2.56, "mean_absolute_difference_as_percent_of_the_mean_size": 731.4, "mean_absolute_difference_in_changes_between_members_as_percent_of_their_mean_size": 98.5}}}]}